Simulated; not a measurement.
{"formula": "AuGaS2", "space_group": "Fdd2", "property": "electric field gradients and quadrupole couplings", "method": {"name": "r²SCAN", "program": "dft", "known_error": "These runs use's own PAW data, which differ from the ground state's."}, "notes": ["The gradients are for atoms at rest. Vzz is the tensor's principal value of largest size. A coupling is the size of eQVzz/h, for the isotope's tabulated quadrupole moment Q (Stone, IAEA, INDC(NDS)-0833, 2021).", "Spin–orbit coupling is left out, which can move the gradients at and beside Au. In our tests it moved some heavy elements' by next to nothing, and Bi's in Bi₂Se₃ by over half.", "The remaining notes are on the crystal's structure and ground state.", "The gap in r²SCAN is typically 20 to 30% too narrow, by our tests."], "caution": "The crystal's structure or ground state is in some doubt; see the notes after the results.", "structure": {"cell": {"a": 7.906, "b": 8.133, "c": 10.974}, "sites": [["Au", "8a", 0, 0, 0], ["Ga", "8a", 0, 0, 0.4089], ["S", "16b", 0.0335, 0.2607, 0.8029]], "relaxed_in": "r²SCAN", "starting_structure": "a guess, made by putting other elements into another crystal's structure, and relaxing or resizing it with learned potentials"}, "values": {"sites": {"Au": {"Vzz_1e21_V_per_m2": -44.3, "asymmetry": 0.14, "Vzz_axis": "along a", "isotope": "197Au", "quadrupole_coupling_size_MHz": 586, "highest_NQR_line_MHz": 294}, "Ga": {"Vzz_1e21_V_per_m2": 4.2, "asymmetry": 0.57, "isotope": "69Ga", "quadrupole_coupling_size_MHz": 17.4, "highest_NQR_line_MHz": 9.14}, "S": {"Vzz_1e21_V_per_m2": -8.99, "asymmetry": 0.56, "isotope": "33S", "quadrupole_coupling_size_MHz": 15.1, "highest_NQR_line_MHz": 7.92}}}, "ground_state": {"method": "r²SCAN", "program": "dft", "energy_above_hull_meV_per_atom": 81, "magnetic_order": "none"}, "notes_on_the_results": {"notes": ["Among the atoms of Au, Vzz lies along 2 different directions.", "By Löwdin's projections in the DFT code, Au's d orbitals hold 9.71 electrons, and dxy + dx²−y² − (dxz + dyz)/2 − dz² is +0.18, with z along the axis of Vzz. These counts move charge from anions to cations, so they compare only between sites with like neighbours, and to about 0.03 electron. A positive imbalance makes Vzz more positive, but uneven p orbitals, which aren't counted, often outweigh it.", "The gradient at Au is less sure than the known error says. Those of linear gold(I) were 11 to 38% too small, and those of square-planar gold(III) up to 1.9 mm/s off, most of all where the measured one is near zero.", "The remaining notes are on the crystal's structure and ground state.", "Another structure of this formula, one built by analogy with a form of AgGaS₂, in space group Cc, lies 46 meV per atom below the crystal."]}, "run_times": {"this_property": ["r²SCAN single point with electric field gradients (8 atoms, 245 k-points): 16 s on 4 vCPUs (Intel Xeon).", "r²SCAN single point (8 atoms, 245 k-points): 22 s on 4 vCPUs (Intel Xeon).", "Together these used 2.5 vCPU-minutes."]}}